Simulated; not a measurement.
{"formula": "Ni3Cu2Ga2", "space_group": "C2/m", "property": "Bader charges", "method": {"name": "r²SCAN, with Bader's analysis of the density", "program": "our DFT code", "known_error": "In our tests on over 100 crystals, our DFT code's and VASP's mean charges of an element differed by 0.01 e in the median, and by about 0.3 e at most, in perchlorates, where our DFT code's match a calculation with all the electrons."}, "notes": ["Sites are numbered by element in the order of the structure's list, and are given only where an element's atoms differ by 0.05 e or more.", "A Bader charge is not an oxidation state: in a salt it's usually smaller, and in an alloy it also counts how the atoms share the space.", "Our own script averages the atoms' charges, and gives any maximum of the density on a bond between two like atoms of a non-metal or metalloid to those atoms.", "Electrons between the atoms, as in an electride, count as an atom's unless the density has a maximum there."], "structure": {"cell": {"a": 7.668, "b": 3.668, "c": 5.923, "beta": 100.9}, "sites": [["Ni", "2a", 0, 0, 0], ["Ni", "4i", 0.2811, 0, 0.8504], ["Cu", "4i", 0.1407, 0, 0.42], ["Ga", "4i", 0.4224, 0, 0.2564]], "relaxed_in": "r²SCAN", "starting_structure": "a calculated one from the Alexandria database"}, "values": {"mean_charges_e": {"Ni": -0.18, "Cu": -0.06, "Ga": 0.33}, "charges_of_unlike_sites_e": {"Ni1": -0.13, "Ni2": -0.2}, "mean_basin_volumes_Å3": {"Ni": 11.4, "Cu": 11.8, "Ga": 12.0}}, "ground_state": {"method": "r²SCAN", "program": "our DFT code", "energy_above_hull_meV_per_atom": 69, "magnetic_order": "none"}, "run_times": {"this_property": ["Our DFT code, r²SCAN single point with Bader charges (7 atoms, 1,176 k-points): 19 s on 16 vCPUs (AMD EPYC)."]}}